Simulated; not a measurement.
{"formula": "YAl3O6", "space_group": "C2/c", "property": "dielectric response", "method": {"name": "r²SCAN perturbation theory, at 0 K", "program": "dft", "known_error": "In our tests against measurements, in r²SCAN, electronic permittivities of main-group and closed-shell compounds were typically 4% too high (65 crystals), and static ones under 20 were 4% off (85, mostly measured at room temperature)."}, "notes": ["The indices and the reflectance, at normal incidence, hold well below the gap and above the vibrations, and the polarisability is by Clausius and Mossotti's relation. A single permittivity is a mean over directions, and the single index and the reflectance follow from the mean electronic permittivity. The principal indices are listed lowest first, and the birefringence is their spread.", "Tensors have x along a and y in the plane of a and b, and a Born tensor is that of the atom at its site's listed position, with a row for each direction of the field. An element's sites are numbered in the structure's order.", "The listed frequencies are harmonic, at Γ and transverse, with each degenerate set given once. Stability away from Γ wasn't calculated.", "The remaining notes are on the crystal's structure and ground state.", "The gap in r²SCAN is typically 20 to 30% too narrow, by our tests."], "caution": "The crystal's structure or ground state is in some doubt; see the notes after the results.", "structure": {"cell": {"a": 9.83, "b": 8.524, "c": 5.253, "beta": 104.29}, "sites": [["Y", "4e", 0, 0.1819, 0.25], ["Al", "4e", 0, 0.5869, 0.25], ["Al", "8f", 0.2141, 0.1011, 0.7844], ["O", "8f", 0.1015, 0.4113, 0.1199], ["O", "8f", 0.1255, 0.2711, 0.6566], ["O", "8f", 0.1399, -0.0329, 0.5326]], "relaxed_in": "r²SCAN", "starting_structure": "a calculated one from the Alexandria database"}, "values": {"static_permittivity": 10.7, "electronic_permittivity": 3.26, "ionic_permittivity": 7.47, "refractive_index": 1.81, "principal_refractive_indices": [1.783, 1.802, 1.834], "birefringence": 0.051, "reflectance_below_the_gap": 0.083, "electronic_polarisability_Å3_per_formula_unit": 10.9, "static_permittivity_tensor": [[9.92, 0, 0.54], [0, 10.6, 0], [0.54, 0, 11.6]], "electronic_permittivity_tensor": [[3.19, 0, 0.04], [0, 3.25, 0], [0.04, 0, 3.35]], "born_charges_e": [{"site": "Y", "mean": 3.7, "tensor": [[3.29, 0, 0.06], [0, 3.79, 0], [0.03, 0, 4.02]]}, {"site": "Al1", "mean": 3.05, "tensor": [[2.86, 0, -0.17], [0, 3.17, 0], [-0.23, 0, 3.11]]}, {"site": "Al2", "mean": 2.67, "tensor": [[2.81, -0.02, 0.1], [0.05, 2.51, 0.02], [0.11, -0.11, 2.69]]}, {"site": "O1", "mean": -2.03, "tensor": [[-2.12, 0, -0.08], [0, -2.01, -0.01], [-0.04, 0.07, -1.95]]}, {"site": "O2", "mean": -2.01, "tensor": [[-1.87, 0.27, -0.16], [0.28, -2.0, -0.14], [-0.18, -0.16, -2.17]]}, {"site": "O3", "mean": -2.0, "tensor": [[-1.89, -0.04, 0.19], [-0.06, -1.97, -0.01], [0.21, 0.01, -2.14]]}], "infrared_active_frequencies_cm-1": [142, 207, 214, 249, 273, 273, 313, 317, 351, 355, 386, 388, 415, 425, 454, 458, 517, 525, 534, 609, 611, 716, 738, 810, 836, 845, 884], "permittivity_that_each_adds": [0.93, 0.6, 1.0, 0.47, 0.21, 0.16, 0.0, 0.31, 0.22, 0.18, 0.65, 0.01, 0.65, 0.03, 0.08, 0.81, 0.02, 0.34, 0.01, 0.03, 0.03, 0.06, 0.34, 0.12, 0.09, 0.08, 0.02], "other_optical_frequencies_cm-1": [127, 151, 161, 195, 206, 248, 250, 287, 292, 334, 340, 341, 356, 384, 392, 432, 435, 482, 504, 526, 540, 552, 643, 656, 729, 794, 820, 839, 850, 892], "highest_polar_longitudinal_frequency_cm-1": 930}, "ground_state": {"method": "r²SCAN", "program": "dft", "energy_above_hull_meV_per_atom": 42, "magnetic_order": "none"}, "notes_on_the_results": {"notes": ["Of the 7.47 that the ions add to the mean permittivity, 1.00 comes from the vibration at 214 cm⁻¹ (kinetic energy 62% Y, 22% O and 16% Al), 0.93 from that at 142 cm⁻¹ (44% O, 37% Y and 19% Al) and 0.81 from that at 458 cm⁻¹ (60% O and 40% Al). The polar vibrations' mean frequency, weighted by what each adds and taken over inverse squares, is 254 cm⁻¹.", "The lowest optical vibration's kinetic energy is 76% Y, 14% Al and 10% O, and the highest one's 83% O and 17% Al.", "The structure's symmetry forbids piezoelectricity.", "The remaining notes are on the crystal's structure and ground state.", "The crystal's relaxation moved far from the starting structure."]}, "run_times": {"this_property": ["r²SCAN DFPT Γ-point phonons, permittivity and Born charges with their ground state (20 atoms, 48 k-points, further k-points of its own for the field's response): 58 s on 4 vCPUs (AMD EPYC 9R45)."]}}